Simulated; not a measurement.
{"series": "Binding of L, with a charge of −1, to give In(III) with 3 × L, at a net charge of 0", "what_changes": "the ligand L", "about": "These values are gathered from the members' own records, and the series may have further members that aren't given here. A pair of members is compared in the methods that have both. The methods disagree on it if two put it in opposite orders, each by more than any stated margin, and it's otherwise too close to tell if one is within that margin. Signs are counted likewise. A percentage is null where the mean size is within the margin. Agreement between methods doesn't show that they're right.", "quantities": [{"quantity": "log₁₀ K of binding, with 12 outer waters", "methods_and_checks": ["Single points in def2-TZVPD and SMD water, with any CCSD(T) in a local approximation (DLPNO) and near its basis limit, on B3LYP-D4's structures and vibrations of the lowest forms that a learned potential proposed, at 25 °C. Any CCSD(T) has ωB97M-V's outer waters. All methods share their arrangements, which scatter by about 6 kJ/mol a solute, so small differences between members may be chance. Against 553 binding constants that were measured, or follow from measured constants, ωB97M-V's values with 12 outer waters were 2.5 powers of ten off on average (50% of their mean size), with a mean error of +1.8. The other methods' average misses were: PBE0-D3(BJ) 3.3, r²SCAN-D4 2.9, CCSD(T) 2.5 (on 131). Between like-charged cases that differ only in the ion or the ligand, the 2741 changes were off by 67% of their measured mean size, and 92% of the 1754 of a power of ten or more had the right sign. Within one oxidation state, the 2708 changes were off by 67% of their measured mean size, and 92% of the 1736 of a power of ten or more had the right sign. The check of ωB97M-V, whose marks were 2 powers of ten, 50% and 85%, was missed."], "members": [{"member": "acetate, as C₂H₃O₂⁻", "note": "[In(C₂H₃O₂)₂(H₂O)₄]⁺ + C₂H₃O₂⁻ ⇌ [In(C₂H₃O₂)₃(H₂O)₃] + H₂O.", "ωB97M-V": 3.1, "PBE0-D3(BJ)": 3.5, "r²SCAN-D4": 3.3}, {"member": "chloride, as Cl⁻", "note": "[InCl₂(H₂O)₄]⁺ + Cl⁻ ⇌ [InCl₃(H₂O)₃] + H₂O.", "ωB97M-V": -4.1, "PBE0-D3(BJ)": -3.5, "r²SCAN-D4": -4.7, "CCSD(T)": -3.2}, {"member": "fluoride, as F⁻", "note": "[InF₂(H₂O)₄]⁺ + F⁻ ⇌ [InF₃(H₂O)₃] + H₂O. Its record lists a doubt.", "ωB97M-V": 2.7, "PBE0-D3(BJ)": 1.3, "r²SCAN-D4": 2.2}, {"member": "glycinate, as C₂H₄NO₂⁻", "note": "[In(C₂H₄NO₂)₂(H₂O)₂]⁺ + C₂H₄NO₂⁻ ⇌ [In(C₂H₄NO₂)₃] + 2 H₂O.", "ωB97M-V": 7.1, "PBE0-D3(BJ)": 6.3, "r²SCAN-D4": 5.2}, {"member": "nitrate, as NO₃⁻", "note": "[In(NO₃)₂(H₂O)₄]⁺ + NO₃⁻ ⇌ [In(NO₃)₃(H₂O)₃] + H₂O. Its record lists a doubt.", "ωB97M-V": -1.1, "PBE0-D3(BJ)": -1.1, "r²SCAN-D4": -0.9}, {"member": "peroxide, as HO₂⁻", "note": "[In(HO₂)₂(H₂O)₄]⁺ + HO₂⁻ ⇌ [In(HO₂)₃(H₂O)₃] + H₂O. Its record lists a doubt.", "ωB97M-V": 2.8, "PBE0-D3(BJ)": 4.2, "r²SCAN-D4": 3.0}, {"member": "phosphate, as H₂PO₄⁻", "note": "[In(H₂PO₄)₂(H₂O)₄]⁺ + H₂PO₄⁻ ⇌ [In(H₂PO₄)₃(H₂O)₃] + H₂O.", "ωB97M-V": 0.5, "PBE0-D3(BJ)": -0.4, "r²SCAN-D4": -1.2}], "agreement": {"margin": 0.5, "all methods": {"on_each_member's_sign": {"agree": 6, "disagree": 0, "too_close_to_tell": 1}, "on_each_pair's_order": {"agree": 17, "disagree": 0, "too_close_to_tell": 4}}, "PBE0-D3(BJ) against ωB97M-V": {"on_each_member's_sign": {"agree": 6, "disagree": 0, "too_close_to_tell": 1}, "on_each_pair's_order": {"agree": 18, "disagree": 0, "too_close_to_tell": 3}, "mean_difference": -0.1, "mean_absolute_difference_as_percent_of_the_mean_size": 25.7, "mean_absolute_difference_in_changes_between_members_as_percent_of_their_mean_size": 28.4}, "r²SCAN-D4 against ωB97M-V": {"on_each_member's_sign": {"agree": 6, "disagree": 0, "too_close_to_tell": 1}, "on_each_pair's_order": {"agree": 17, "disagree": 0, "too_close_to_tell": 4}, "mean_difference": -0.586, "mean_absolute_difference_as_percent_of_the_mean_size": 24.8, "mean_absolute_difference_in_changes_between_members_as_percent_of_their_mean_size": 24.6}}}, {"quantity": "log₁₀ K of binding, with no outer waters", "methods_and_checks": ["Single points in def2-TZVPD and SMD water, with any CCSD(T) in a local approximation (DLPNO) and near its basis limit, on B3LYP-D4's structures and vibrations of the lowest forms that a learned potential proposed, at 25 °C. Each species' form was chosen by ωB97M-V, allowing for outer waters, and so needn't be its lowest without them, or in another method. Against 553 binding constants that were measured, or follow from measured constants, ωB97M-V's values with no outer waters were 9.3 powers of ten off on average (185% of their mean size), with a mean error of +9.3. The other methods' average misses were: PBE0-D3(BJ) 10.0, r²SCAN-D4 10.1, LC-ωPBE-D3(BJ) 10.4, CCSD(T) 9.1 (on 188). Between like-charged cases that differ only in the ion or the ligand, the 2741 changes were off by 121% of their measured mean size, and 93% of the 1754 of a power of ten or more had the right sign. Within one oxidation state, the 2708 changes were off by 120% of their measured mean size, and 93% of the 1736 of a power of ten or more had the right sign. The check of ωB97M-V, whose marks were 2 powers of ten, 50% and 85%, was missed."], "members": [{"member": "acetate, as C₂H₃O₂⁻", "note": "[In(C₂H₃O₂)₂(H₂O)₄]⁺ + C₂H₃O₂⁻ ⇌ [In(C₂H₃O₂)₃(H₂O)₃] + H₂O.", "ωB97M-V": 8.7, "PBE0-D3(BJ)": 9.1, "r²SCAN-D4": 9.6, "LC-ωPBE-D3(BJ)": 8.6}, {"member": "chloride, as Cl⁻", "note": "[InCl₂(H₂O)₄]⁺ + Cl⁻ ⇌ [InCl₃(H₂O)₃] + H₂O.", "ωB97M-V": 9.3, "PBE0-D3(BJ)": 9.9, "r²SCAN-D4": 9.7, "LC-ωPBE-D3(BJ)": 9.6, "CCSD(T)": 10.3}, {"member": "fluoride, as F⁻", "note": "[InF₂(H₂O)₄]⁺ + F⁻ ⇌ [InF₃(H₂O)₄]. Its record lists a doubt.", "ωB97M-V": 13.4, "PBE0-D3(BJ)": 12.3, "r²SCAN-D4": 15.0, "LC-ωPBE-D3(BJ)": 11.3, "CCSD(T)": 14.2}, {"member": "glycinate, as C₂H₄NO₂⁻", "note": "[In(C₂H₄NO₂)₂(H₂O)₂]⁺ + C₂H₄NO₂⁻ ⇌ [In(C₂H₄NO₂)₃] + 2 H₂O.", "ωB97M-V": 14.9, "PBE0-D3(BJ)": 15.5, "r²SCAN-D4": 14.7, "LC-ωPBE-D3(BJ)": 16.2}, {"member": "nitrate, as NO₃⁻", "note": "[In(NO₃)₂(H₂O)₄]⁺ + NO₃⁻ ⇌ [In(NO₃)₃(H₂O)₃] + H₂O. Its record lists a doubt.", "ωB97M-V": 2.2, "PBE0-D3(BJ)": 2.3, "r²SCAN-D4": 2.9, "LC-ωPBE-D3(BJ)": 1.7}, {"member": "peroxide, as HO₂⁻", "note": "[In(HO₂)₂(H₂O)₅]⁺ + HO₂⁻ ⇌ [In(HO₂)₃(H₂O)₃] + 2 H₂O. Its record lists a doubt.", "ωB97M-V": 15.2, "PBE0-D3(BJ)": 16.8, "r²SCAN-D4": 15.9, "LC-ωPBE-D3(BJ)": 16.5, "CCSD(T)": 16.9}, {"member": "phosphate, as H₂PO₄⁻", "note": "[In(H₂PO₄)₂(H₂O)₄]⁺ + H₂PO₄⁻ ⇌ [In(H₂PO₄)₃(H₂O)₃] + H₂O.", "ωB97M-V": 9.5, "PBE0-D3(BJ)": 10.1, "r²SCAN-D4": 10.2, "LC-ωPBE-D3(BJ)": 10.1}], "agreement": {"margin": 0.5, "all methods": {"on_each_member's_sign": {"agree": 7, "disagree": 0}, "on_each_pair's_order": {"agree": 17, "disagree": 0, "too_close_to_tell": 4}}, "PBE0-D3(BJ) against ωB97M-V": {"on_each_member's_sign": {"agree": 7, "disagree": 0}, "on_each_pair's_order": {"agree": 19, "disagree": 0, "too_close_to_tell": 2}, "mean_difference": 0.4, "mean_absolute_difference_as_percent_of_the_mean_size": 6.8, "mean_absolute_difference_in_changes_between_members_as_percent_of_their_mean_size": 16.8}, "r²SCAN-D4 against ωB97M-V": {"on_each_member's_sign": {"agree": 7, "disagree": 0}, "on_each_pair's_order": {"agree": 17, "disagree": 0, "too_close_to_tell": 4}, "mean_difference": 0.686, "mean_absolute_difference_as_percent_of_the_mean_size": 7.1, "mean_absolute_difference_in_changes_between_members_as_percent_of_their_mean_size": 11.5}, "LC-ωPBE-D3(BJ) against ωB97M-V": {"on_each_member's_sign": {"agree": 7, "disagree": 0}, "on_each_pair's_order": {"agree": 19, "disagree": 0, "too_close_to_tell": 2}, "mean_difference": 0.114, "mean_absolute_difference_as_percent_of_the_mean_size": 8.5, "mean_absolute_difference_in_changes_between_members_as_percent_of_their_mean_size": 26.1}, "CCSD(T) against ωB97M-V": {"on_each_member's_sign": {"agree": 3, "disagree": 0}, "on_each_pair's_order": {"agree": 3, "disagree": 0}, "mean_difference": 1.17, "mean_absolute_difference_as_percent_of_the_mean_size": 9.2, "mean_absolute_difference_in_changes_between_members_as_percent_of_their_mean_size": 15.3}}}, {"quantity": "the product's shortest bond from the centre to that ligand, in Å", "methods_and_checks": ["B3LYP-D4 in C-PCM water, with no outer waters. Each species' form was chosen by ωB97M-V, allowing for outer waters, and so needn't be its lowest without them, or in another method."], "members": [{"member": "acetate, as C₂H₃O₂⁻", "note": "In [In(C₂H₃O₂)₃(H₂O)₃].", "B3LYP-D4": 2.16}, {"member": "chloride, as Cl⁻", "note": "In [InCl₃(H₂O)₃].", "B3LYP-D4": 2.459}, {"member": "fluoride, as F⁻", "note": "In [InF₃(H₂O)₄].", "B3LYP-D4": 2.045}, {"member": "glycinate, as C₂H₄NO₂⁻", "note": "In [In(C₂H₄NO₂)₃].", "B3LYP-D4": 2.199}, {"member": "nitrate, as NO₃⁻", "note": "In [In(NO₃)₃(H₂O)₃].", "B3LYP-D4": 2.19}, {"member": "peroxide, as HO₂⁻", "note": "In [In(HO₂)₃(H₂O)₃].", "B3LYP-D4": 2.139}, {"member": "phosphate, as H₂PO₄⁻", "note": "In [In(H₂PO₄)₃(H₂O)₃].", "B3LYP-D4": 2.127}]}]}